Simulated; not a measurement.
{"formula": "Mg4MnTe4Se", "space_group": "I-4", "property": "surface energy and band edges", "of": {"face": "(1 3 2)", "terminations": ["Mg, with Mg2MnTe4Se at 0.12 Å beneath it as cut", "Mg, with Mg2MnTe4Se at 0.13 Å beneath it as cut"]}, "method": {"name": "r²SCAN+rVV10 on a slab, with HSE06 for the band edges that are marked so", "program": "dft", "known_error": "Magnets with a gap are untested, and on ten faces of other crystals ionisation energies were on average 0.8 eV too low in r²SCAN and 0.4 eV off in HSE06, and up to 1.7 and 1.1 too low."}, "notes": ["The slab was started in the crystal's magnetic order, and no other was tried at the face.", "The moments are sizes, for each element's outermost atoms, however deep those lie. Each is within a sphere whose radius is about 0.4 of its atom's shortest bond, so a change in that bond at the face changes the value by that alone.", "The cut breaks 4.3 Mg–Te (2.78 to 2.79 Å), 1.4 Mg–Se (2.58 Å) and 1.4 Mn–Te (2.73 Å) bonds per nm², for the two new faces together.", "The slab's two sides differ, so its energy and stress are their means, and any pair of numbers is in the order of the terminations.", "The slab's atoms weren't shaken in DFT, so any distortion that orders the orbitals at the face may have been missed. In our tests with a U on six faces whose ions have a choice of orbitals, shaking lowered two surface energies, by 12 and 23%.", "The slab is bare and stoichiometric. A learned potential (PET-OMat) chose its cut and starting positions, from which r²SCAN+rVV10 relaxed it, with its middle held. A reconstruction may have been missed.", "The remaining notes are on the crystal's structure and ground state.", "Without a U, the gap in r²SCAN+rVV10 of a compound with moments on an open d shell can be several times too narrow.", "With spin–orbit coupling a gap in r²SCAN+rVV10 is usually too narrow, so it needn't be nearer the real one than the gap without.", "r²SCAN+rVV10 can choose the wrong magnetic order, or give one to a crystal that really has none."], "caution": "The crystal's structure or ground state is in some doubt; see the notes after the results.", "values": {"mean_surface_energy_J_per_m2": 0.5, "ionisation_energy_eV": [5.96, 5.95], "electron_affinity_eV": [3.33, 3.32], "ionisation_energy_hse06_eV": [6.29, 6.28], "electron_affinity_hse06_eV": [3.09, 3.08], "mean_tensile_surface_stress_averaged_over_directions_N_per_m": 0.2, "outer_atoms_move_out_from_slab_middle_A": [{"Mg": -0.57}, {"Mg": -0.55}], "moment_within_spheres_of_topmost_atoms_μB": [{"Mn": 4.41}, {"Mn": 4.4}], "their_moment_within_spheres_in_the_crystal_μB": [{"Mn": 4.4}, {"Mn": 4.4}]}, "structure": {"cell": {"a": 9.968, "c": 6.315}, "sites": [["Mg", "8g", 0.0946, 0.3089, 0.4828], ["Mn", "2a", 0, 0, 0], ["Te", "8g", 0.0989, 0.7985, 0.7536], ["Se", "2c", 0, 0.5, 0.25]], "relaxed_in": "r²SCAN+rVV10", "starting_structure": "a calculated one, made by putting other elements into a structure from the Materials Project or the Crystallography Open Database and relaxing it with the learned potential PET-OMat", "slab": {"atoms": 160, "thickness_A": 17.8, "surface_cell": {"a": 15.45, "b": 18.93, "gamma": 74.2}}}, "ground_state": {"method": "r²SCAN+rVV10", "program": "dft", "energy_above_hull_meV_per_atom": 21, "magnetic_order": "antiferromagnetic"}, "notes_on_the_results": {"notes": ["The values leave out spin–orbit coupling, which takes the crystal's gap from 2.63 to 2.44 eV, and can move both band edges.", "The remaining notes are on the crystal's structure and ground state.", "The ground state's band edges weren't searched for again with spin–orbit coupling, so its gap with that may be too wide."]}, "run_times": {"this_property": ["The learned potential PET-OMat, first guess at the structure, which DFT may not use (20 atoms): 7 s on 4 vCPUs (AMD EPYC).", "The learned potential PET-OMat, screening and relaxations of candidate slabs, 6 runs: from 11 s (at most 96 atoms) to 4.2 min (at most 96 atoms, 11 faces) on 16 vCPUs, summing to 13 min.", "r²SCAN+rVV10 relaxation in a fixed cell, 9 runs (spin-polarised, cell with vacuum): from 96 s (40 atoms, 6 k-points, 5 steps) to 9.1 min (120 atoms, 4 k-points, 5 steps) on 16 vCPUs (AMD EPYC), summing to 32 min.", "r²SCAN+rVV10 relaxation in a fixed cell (160 atoms, 2 k-points, spin-polarised, cell with vacuum, 4 steps): 3.6 min on 32 vCPUs (Intel Xeon).", "r²SCAN+rVV10 single point, 32 runs (spin-polarised): from 17 s (20 atoms, 32 k-points) to 12 min (60 atoms, 30 k-points, cell with vacuum) on 16 vCPUs (AMD EPYC), summing to 1.7 h.", "r²SCAN+rVV10 single point (120 atoms, 20 k-points, spin-polarised, cell with vacuum): 27 min on 32 vCPUs (Intel Xeon).", "r²SCAN+rVV10 single point with band energies, 4 runs (spin-polarised, cell with vacuum): from 4.3 min (60 atoms, 8 k-points, bands at 17 k-points) to 15 min (120 atoms, 4 k-points, bands at 14 k-points) on 16 vCPUs, summing to 37 min.", "r²SCAN+rVV10 single point with band energies (20 atoms, 16 k-points, bands at 1 k-point, spin-polarised): 31 s on 4 vCPUs (AMD EPYC).", "r²SCAN+rVV10 single point with band energies (160 atoms, 4 k-points, bands at 10 k-points, spin-polarised, cell with vacuum): 15 min on 32 vCPUs (Intel Xeon).", "HSE06 single point with band energies (20 atoms, 16 k-points, bands at 1 k-point, spin-polarised): 68 s on 32 vCPUs (AMD EPYC).", "HSE06 single point, 5 runs (spin-polarised, cell with vacuum): from 1.9 min (40 atoms, 2 k-points) to 7.8 min (40 atoms, 6 k-points) on 16 vCPUs (AMD EPYC), summing to 25 min.", "Together these used 80 vCPU-hours.", "These runs were for 7 cuts of its faces together."]}}